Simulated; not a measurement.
{"formula": "ZnSe", "space_group": "F-43m", "property": "the elastic constants, and the bulk, shear and Young's moduli, in HSE06+D3", "method": {"name": "small strains in HSE06, starting from the crystal as relaxed in HSE06+D3", "program": "dft", "run_in": "HSE06+D3", "as_run": ["The DFT code strained the relaxed crystal in HSE06+D3. Its stresses are corrected for a coarse k-mesh by runs of r²SCAN+rVV10."], "in_general": "The crystal is relaxed in HSE06, with D3 dispersion if its ground state is in HSE06+D3 or has layers, chains or molecules, and strained slightly along each independent direction, in its magnetic order. Each cell's atoms are relaxed on a coarse k-mesh, and r²SCAN's change of stress on a fine one corrects for that, except in magnetic, correlated or nearly gapless insulators. The moduli are Hill's means at 0 K. The DFT code relaxes the crystal and each strained cell's atoms, and gives the stresses. Our own scripts combine them and fit the constants."}, "notes": ["The DFT code strained the relaxed crystal in HSE06+D3. Its stresses are corrected for a coarse k-mesh by runs of r²SCAN+rVV10."], "structure": {"cell": {"a": 5.622}, "sites": [["Zn", "4a", 0, 0, 0], ["Se", "4c", 0.25, 0.25, 0.25]], "relaxed_in": "HSE06+D3", "starting_structure": "a measured one from the Crystallography Open Database"}, "values": {"bulk_modulus_in_HSE06+D3_in_GPa": 69, "shear_modulus_in_HSE06+D3_in_GPa": 30, "Young's_modulus_in_HSE06+D3_in_GPa": 78}, "notes_on_the_results": {"notes": ["Elastic constants in GPa (atoms relaxed under strains of about 1%): C₁₁ = 92.9, C₁₂ = 57.1, C₄₄ = 41.8.", "A polycrystal, by Hill's mean: bulk modulus 69.1 GPa, shear modulus 29.7 GPa, Young's modulus 78.0 GPa, Poisson's ratio 0.31.", "Held at the hybrid's lattice and not its own, and with its atoms relaxed, r²SCAN+rVV10 gives a bulk modulus of 70.9 GPa and a shear modulus of 29.8 GPa."]}, "run_times": {"this_calculation": ["r²SCAN+rVV10 relaxation in a fixed cell for the elastic constants, 3 runs (2 atoms, 432 k-points): from 14 s to 15 s (both of those: 3 steps) on 4 vCPUs (Intel Xeon), summing to 44 s.", "HSE06+D3 relaxation in a fixed cell for the elastic constants, 2 runs (2 atoms, 5×5×5 k-mesh, 1 step): 5 to 7 s each on 16 vCPUs (Intel Xeon).", "r²SCAN+rVV10 single point for the elastic constants, 4 runs (2 atoms): from 3 s (5×5×5 k-mesh) to 5 s (432 k-points) on 4 vCPUs (Intel Xeon), summing to 15 s.", "Together these used 7.1 vCPU-minutes."]}}